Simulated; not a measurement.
{"series": "Cd through openings in monolayer 1T-SnS₂", "what_changes": "the opening", "about": "These values are gathered from the members' own records, and the series may have further members that aren't given here. A pair of members is compared in the methods that have both. The methods disagree on it if two put it in opposite orders, each by more than any stated margin, and it's otherwise too close to tell if one is within that margin. Signs are counted likewise. A percentage is null where the mean size is within the margin. Agreement between methods doesn't show that they're right.", "quantities": [{"quantity": "the barrier for one neutral atom to pass through, from where it lands on the upper face (0 where it falls into the opening; a low one can hide a deep trap, as it leaves out the energy to get away), in eV", "methods_and_checks": ["Plane-wave PAW DFT in our DFT code, on a neutral, free-standing sheet. r²SCAN+rVV10 (in TaS₂ and NbS₂, rev-vdW-DF2) relaxed the minima and paths, which the learned potential PET-MAD-S 1.6 proposed, and the other functionals are single points at its structures. The barriers are unchecked, as we found no measured one for a metal's passage through a known opening. Against related measurements, mostly on supported sheets or bulk crystals, r²SCAN+rVV10 missed two of our marks. Taking a top under the free atom's energy plus 0.3 eV as passable, it gave 4 of 5 reported outcomes (3 of them inferred with DFT's help), but not the only one that was blocked, Au at bilayer silica. For K on graphene it gave a binding 46% (0.46 eV) stronger, and a height just over 7% lower, than those on graphite, against marks of 25% and 7%. It met our marks on 6 bond lengths in graphene's holes (1.2% off on average; 4 are EXAFS fits of N-doped carbon powders) and on adatoms' sites and magnetism (5 of 6 right, but not Co's site). The search can miss a lower path or minimum. A second one, with other random starts and twice the effort, moved 5 of 58 random cases' barriers by over 0.1 eV: one down by 0.4 eV (53%), and four up by 8 to 14%. Another learned potential led DFT to a barrier over 0.1 eV lower in 2 of 27 (by 4 to 5%), and to such a deeper minimum in 1 of 28 (by 7% of its binding). Cells about twice as large moved 10 barriers by 0.05 eV on average (1.5% of their mean, but 45% of the smallest), and their binding energies by up to 7%, though the cases that depend most on the k-mesh weren't among them. In 4 cases VASP, on the same structures, differed by up to 0.02 eV in the barrier (at most 8%) and up to 0.13 eV in the binding energy (29% of that one)."], "members": [{"member": "no defect", "note": "The finer k-mesh moved r²SCAN+rVV10's binding energy from 0.47 to 0.27 eV, so it probably depends on the cell's size too.", "r²SCAN+rVV10": 2.26, "HSE06+rVV10": 2.14, "rev-vdW-DF2": 2.02, "RPBE": 2.06}, {"member": "one S vacancy in the upper face", "note": "A trap lies on the path, out of which the atom has to climb about 1.9 eV in r²SCAN+rVV10, more than the barrier from above. On the way from below the atom meets a trap, out of which it has to climb about 1.7 eV in r²SCAN+rVV10, more than the barrier from that side. The finer k-mesh moved r²SCAN+rVV10's barrier from 0.81 to 1.08 eV, so it probably depends on the cell's size too.", "r²SCAN+rVV10": 1.08, "HSE06+rVV10": 1.15, "rev-vdW-DF2": 0.85, "RPBE": 0.69}, {"member": "two S vacancies, one in each face and as close as they can be", "r²SCAN+rVV10": 0.75, "HSE06+rVV10": 0.61, "rev-vdW-DF2": 0.79, "RPBE": 0.69}], "agreement": {"margin": 0.1, "all methods": {"on_each_member's_sign": {"agree": 3, "disagree": 0}, "on_each_pair's_order": {"agree": 2, "disagree": 0, "too_close_to_tell": 1}}, "HSE06+rVV10 against r²SCAN+rVV10": {"on_each_member's_sign": {"agree": 3, "disagree": 0}, "on_each_pair's_order": {"agree": 3, "disagree": 0}, "mean_difference": -0.0633, "mean_absolute_difference_as_percent_of_the_mean_size": 8.1, "mean_absolute_difference_in_changes_between_members_as_percent_of_their_mean_size": 13.9}, "rev-vdW-DF2 against r²SCAN+rVV10": {"on_each_member's_sign": {"agree": 3, "disagree": 0}, "on_each_pair's_order": {"agree": 2, "disagree": 0, "too_close_to_tell": 1}, "mean_difference": -0.143, "mean_absolute_difference_as_percent_of_the_mean_size": 12.5, "mean_absolute_difference_in_changes_between_members_as_percent_of_their_mean_size": 18.5}, "RPBE against r²SCAN+rVV10": {"on_each_member's_sign": {"agree": 3, "disagree": 0}, "on_each_pair's_order": {"agree": 2, "disagree": 0, "too_close_to_tell": 1}, "mean_difference": -0.217, "mean_absolute_difference_as_percent_of_the_mean_size": 15.9, "mean_absolute_difference_in_changes_between_members_as_percent_of_their_mean_size": 21.9}}}, {"quantity": "the atom's binding energy in the deepest minimum that was found at the opening with the sheet's atoms in their places, from the free atom (positive where it binds), in eV", "methods_and_checks": ["Plane-wave PAW DFT in our DFT code, on a neutral, free-standing sheet. r²SCAN+rVV10 (in TaS₂ and NbS₂, rev-vdW-DF2) relaxed the minima and paths, which the learned potential PET-MAD-S 1.6 proposed, and the other functionals are single points at its structures. The barriers are unchecked, as we found no measured one for a metal's passage through a known opening. Against related measurements, mostly on supported sheets or bulk crystals, r²SCAN+rVV10 missed two of our marks. Taking a top under the free atom's energy plus 0.3 eV as passable, it gave 4 of 5 reported outcomes (3 of them inferred with DFT's help), but not the only one that was blocked, Au at bilayer silica. For K on graphene it gave a binding 46% (0.46 eV) stronger, and a height just over 7% lower, than those on graphite, against marks of 25% and 7%. It met our marks on 6 bond lengths in graphene's holes (1.2% off on average; 4 are EXAFS fits of N-doped carbon powders) and on adatoms' sites and magnetism (5 of 6 right, but not Co's site). The search can miss a lower path or minimum. A second one, with other random starts and twice the effort, moved 5 of 58 random cases' barriers by over 0.1 eV: one down by 0.4 eV (53%), and four up by 8 to 14%. Another learned potential led DFT to a barrier over 0.1 eV lower in 2 of 27 (by 4 to 5%), and to such a deeper minimum in 1 of 28 (by 7% of its binding). Cells about twice as large moved 10 barriers by 0.05 eV on average (1.5% of their mean, but 45% of the smallest), and their binding energies by up to 7%, though the cases that depend most on the k-mesh weren't among them. In 4 cases VASP, on the same structures, differed by up to 0.02 eV in the barrier (at most 8%) and up to 0.13 eV in the binding energy (29% of that one)."], "members": [{"member": "no defect", "note": "In r²SCAN+rVV10 a minimum with an atom of the sheet out of its place lies 0.91 eV deeper. The finer k-mesh moved r²SCAN+rVV10's binding energy from 0.47 to 0.27 eV, so it probably depends on the cell's size too.", "r²SCAN+rVV10": 0.27, "HSE06+rVV10": 0.25, "rev-vdW-DF2": 0.05, "RPBE": -0.62}, {"member": "one S vacancy in the upper face", "note": "In r²SCAN+rVV10 a minimum with an atom of the sheet out of its place lies 0.76 eV deeper. The finer k-mesh moved r²SCAN+rVV10's barrier from 0.81 to 1.08 eV, so it probably depends on the cell's size too.", "r²SCAN+rVV10": 0.93, "HSE06+rVV10": 0.93, "rev-vdW-DF2": 0.63, "RPBE": 0.04}, {"member": "two S vacancies, one in each face and as close as they can be", "r²SCAN+rVV10": 0.79, "HSE06+rVV10": 0.73, "rev-vdW-DF2": 0.34, "RPBE": -0.28}], "agreement": {"margin": 0.1, "all methods": {"on_each_member's_sign": {"agree": 0, "disagree": 2, "too_close_to_tell": 1}, "on_each_pair's_order": {"agree": 3, "disagree": 0}}, "HSE06+rVV10 against r²SCAN+rVV10": {"on_each_member's_sign": {"agree": 3, "disagree": 0}, "on_each_pair's_order": {"agree": 3, "disagree": 0}, "mean_difference": -0.0267, "mean_absolute_difference_as_percent_of_the_mean_size": 4.0, "mean_absolute_difference_in_changes_between_members_as_percent_of_their_mean_size": 9.1}, "rev-vdW-DF2 against r²SCAN+rVV10": {"on_each_member's_sign": {"agree": 2, "disagree": 0, "too_close_to_tell": 1}, "on_each_pair's_order": {"agree": 3, "disagree": 0}, "mean_difference": -0.323, "mean_absolute_difference_as_percent_of_the_mean_size": 48.7, "mean_absolute_difference_in_changes_between_members_as_percent_of_their_mean_size": 34.8}, "RPBE against r²SCAN+rVV10": {"on_each_member's_sign": {"agree": 0, "disagree": 2, "too_close_to_tell": 1}, "on_each_pair's_order": {"agree": 3, "disagree": 0}, "mean_difference": -0.95, "mean_absolute_difference_as_percent_of_the_mean_size": 143.2, "mean_absolute_difference_in_changes_between_members_as_percent_of_their_mean_size": 27.3}}}]}